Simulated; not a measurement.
{"formula": "Pd2PtAg5", "space_group": "Immm", "property": "electric field gradients and quadrupole couplings", "method": {"name": "r²SCAN", "program": "dft", "known_error": "In our tests on 74 crystals, 83 quadrupole couplings of various elements lay typically 10% from the measured ones, and within 25% four times in five, though small ones can be far off."}, "notes": ["Spin–orbit coupling is left out, which can move the gradients at and beside Pt. In our tests it moved some heavy elements' by next to nothing, and Bi's in Bi₂Se₃ by over half."], "caution": "Some of these results are doubtful; see the notes after them.", "structure": {"cell": {"a": 2.765, "b": 9.057, "c": 10.538}, "sites": [["Pd", "4i", 0, 0, 0.2364], ["Pt", "2b", 0, 0.5, 0.5], ["Ag", "2c", 0.5, 0.5, 0], ["Ag", "8l", 0, 0.2663, 0.1292]], "relaxed_in": "r²SCAN", "starting_structure": "a calculated one from the Alexandria database"}, "values": {"sites": null}, "ground_state": {"method": "r²SCAN", "program": "dft", "energy_above_hull_meV_per_atom": 89, "magnetic_order": "none"}, "notes_on_the_results": {"notes": ["The gradients are for atoms at rest. Vzz is the tensor's principal value of largest size, in 10²¹ V/m², and η its asymmetry. A site's number counts its element's sites in the structure's order. None is given as a value, since a gradient at Pt didn't settle.", "The gradient at Pt didn't settle, since its Vzz of about −2.12 changes by 0.98 on a coarser mesh of k-points.", "Vzz at other sites: Pd +0.53, Ag1 −4.67, Ag2 −3.75. Vzz at Pd is unsure, since it changes much with the k-points.", "At another element's site that isn't called unsure, a coarser mesh of k-points may change the gradient by up to a quarter, or by 0.04 × 10²¹ V/m² where it is small."]}, "run_times": {"this_property": ["r²SCAN single point with electric field gradients, 2 runs (8 atoms, 800 eV cutoff): 27 s (3,000 k-points) and 56 s (1,536 k-points) on 16 vCPUs."]}}